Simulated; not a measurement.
{"formula": "BaTeSe3", "space_group": "Pnma", "property": "orbital make-up of the electronic states", "method": {"name": "r²SCAN+rVV10, with Löwdin's projections of the states", "program": "our DFT code", "known_error": "In our tests on 61 crystals, our DFT code and VASP agreed within 0.05 eV on a centre and 1 point on a share nine times in ten, but another choice of orbitals often changes a share by 10 to 60% of itself, and typically moves a centre by 0.1 eV, or by 0.3 for an early metal's d and 0.7 for a metal's p."}, "notes": ["Our DFT code projects the states on free atoms' orbitals, made orthogonal by Löwdin's method, and our own script averages over energy, so counts and shares are approximate.", "A shell's centre is the mean energy of the middle 80% of its filled states, over all its element's atoms, and its marks are the means around their 10% and 90% points. Its count includes its share of the bonds, so a formally empty shell has one too.", "Energies are from the valence-band top, and states are counted down to −17 eV. A shell may have gaps between its marks, so its centre is a mean and needn't be a level. Weight in a distant band can pull a mark far out, and the centre too.", "The shares of the highest filled and the lowest empty state are means over any states that are degenerate with them. Those within 0.3 eV can differ, since a flatter band nearby can outweigh that state.", "The rest of the states lies in shells that aren't named, such as most elements' outer s, or in no orbital, as between the atoms. Most metals' empty p shells aren't projected on, so their neighbours' counts and shares take in part of that weight.", "The empty d shell of Ba is projected on for the shares, and not for the counts.", "The d shell of Ba is wide enough to take in part of the neighbours' states, so its weight in the filled states can be too high.", "These states are calculated without spin–orbit coupling, which would split Ba 5p, Se 4p and Te 5p.", "The remaining notes are on the crystal's structure and ground state.", "The gap in r²SCAN+rVV10 is typically 20 to 30% too narrow, by our tests."], "structure": {"cell": {"a": 7.561, "b": 7.218, "c": 11.449}, "sites": [["Ba", "4c", 0.2459, 0.25, 0.0868], ["Te", "4c", 0.4714, 0.25, 0.7547], ["Se", "4c", 0.1372, 0.25, 0.5533], ["Se", "8d", 0.1304, 0.5168, 0.8441]], "relaxed_in": "r²SCAN+rVV10", "starting_structure": "a calculated one from the Alexandria database"}, "values": {"filled_shells": {"Ba 5p": {"electrons_per_atom": 6.0, "centre_eV": -12.58, "lower_mark_eV": -13.0, "upper_mark_eV": -12.0}, "Te 5s": {"electrons_per_atom": 1.8, "centre_eV": -11.59, "lower_mark_eV": -14.6, "upper_mark_eV": -4.9}, "Te 5p": {"electrons_per_atom": 3.3, "centre_eV": null, "lower_mark_eV": null, "upper_mark_eV": -1.7}, "Se 4p": {"electrons_per_atom": 4.8, "centre_eV": -1.79, "lower_mark_eV": -4.8, "upper_mark_eV": -0.4}}, "shares_within_0.3_eV_of_the_valence_band_top_percent": {"Se 4p": 84, "Te 5p": 5, "Te 5s": 4, "Ba 5d": 4, "the rest": 3}, "shares_within_0.3_eV_of_the_conduction_band_bottom_percent": {"Te 5p": 42, "Se 4p": 34, "Ba 5d": 9, "Te 5s": 6, "the rest": 9}, "shares_of_the_highest_filled_state_percent": {"Se 4p": 81, "Te 5p": 7, "Te 5s": 5, "Ba 5d": 4, "the rest": 3}, "shares_of_the_lowest_empty_state_percent": {"Te 5p": 43, "Se 4p": 37, "Te 5s": 9, "Ba 5d": 5, "the rest": 7}}, "ground_state": {"method": "r²SCAN+rVV10", "program": "our DFT code", "energy_above_hull_meV_per_atom": 0, "magnetic_order": "none"}, "notes_on_the_results": {"notes": ["Part of Te 5p lies far down, among the s bands, which pull its lower mark down to −10.4 eV, and can pull its centre too, which comes out at −4.40 eV, so neither is given as a value.", "The highest energy at which Ba 5p holds most of the states is −12.49 eV, and the next band begins 0.15 eV above that."]}, "run_times": {"this_property": ["Our DFT code, r²SCAN+rVV10 single point with density of states, 2 runs (20 atoms, 48 k-points, 320-point k-mesh for the density of states): 77 to 83 s each on 16 vCPUs (AMD EPYC).", "Of these, the runs added for the analysis of the shells (methods run: r²SCAN+rVV10) used 21 vCPU-minutes.", "Of these, the runs added for the analysis of the band edges (methods run: r²SCAN+rVV10) used 22 vCPU-minutes.", "A calculation may also rest on runs that weren't added for it."]}}